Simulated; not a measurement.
{"formula": "Gd2(CN2)NI", "space_group": "Cmmm", "property": "band gap and magnetic moments under pressure", "method": {"name": "r²SCAN, from cells of slightly less and more volume with the shape and atoms relaxed, at 0 K", "program": "dft", "known_error": "In our tests of r²SCAN on nine mostly stiff crystals without moments, the gap's dE/d ln V was on average 1.0 eV from the measured one and its dE/dP 7 meV per GPa, though a soft crystal's error per GPa can be many times that, and those tests say nothing of a magnet's slopes."}, "notes": ["The slopes leave out spin–orbit coupling, which can change them.", "The remaining notes are on the crystal's structure and ground state.", "The gap in r²SCAN is typically 20 to 30% too narrow, by our tests.", "r²SCAN can choose the wrong magnetic order, or give one to a crystal that really has none."], "caution": "Some of these results are doubtful; see the notes after them.", "values": {"gap_slope_with_pressure_meV_per_GPa": 5.5, "gap_slope_with_log_volume_eV": -0.46, "least_direct_gap_slope_with_log_volume_eV": -0.46, "log_moment_slope_with_log_volume": 0.01, "hydrostatic_bulk_modulus_GPa": 84.1}, "structure": {"cell": {"a": 9.448, "b": 13.491, "c": 3.846}, "sites": [["Gd", "4g", 0.2258, 0, 0], ["Gd", "4j", 0, 0.3691, 0.5], ["C", "4e", 0.25, 0.25, 0], ["N", "4h", 0.3491, 0, 0.5], ["N", "8p", 0.1723, 0.3232, 0], ["I", "4j", 0, 0.1305, 0.5]], "relaxed_in": "r²SCAN", "starting_structure": "a calculated one, made by putting other elements into a structure from the Materials Project or the Crystallography Open Database and relaxing it with the learned potential PET-OMat"}, "ground_state": {"method": "r²SCAN", "program": "dft", "energy_above_hull_meV_per_atom": 0, "band_gap_eV": 1.96, "band_gap_with_spin_orbit_eV": 1.96, "magnetic_order": "antiferromagnetic"}, "notes_on_the_results": {"notes": ["With 2% less and more volume (steps of 0.02 in ln V), and the shape and atoms relaxed, in the same magnetic order, the pressure changes by +1.76 and −1.60 GPa, which is a bulk modulus of 84.1 GPa. Each 1% of volume changes a by 0.44%, b by 0.20% and c by 0.36%.", "The r²SCAN gap changes by +6 meV when squeezed and by −12 meV when stretched, so dE/d ln V is −0.46 eV and dE/dP is 5.5 meV per GPa. The two sides differ, so that slope is rough.", "The gap stays direct, so the least direct gap has nearly the same slope.", "The integral of the spin density's size, which is 2.03 μB per atom, changes by −0.03% when squeezed and by +0.03% when stretched, so d ln m/d ln V is 0.01.", "A slope of under 1 eV in the volume is within the method's error, so even its sign is unsure."]}, "run_times": {"this_property": ["r²SCAN relaxation in a fixed cell, 6 runs (28 atoms, 75 k-points, spin-polarised): from 35 s (4 steps) to 2.1 min (3 steps) on 16 vCPUs, summing to 5.4 min.", "r²SCAN single point with band energies, 3 runs (28 atoms, 75 k-points, bands at 41 k-points, spin-polarised): 29 to 58 s each on 16 vCPUs, summing to 2.0 min.", "Together these used 2.0 vCPU-hours."]}}